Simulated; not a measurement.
{"formula": "Tl2Pt2O7", "space_group": "Fd-3m", "property": "effective masses", "method": {"name": "r²SCAN without spin–orbit coupling or phonons, as the bare bands' conductivity masses, averaged over each edge's carriers at 300 K", "program": "The DFT code and BoltzTraP2 26.3.1", "known_error": "Without spin–orbit coupling, masses in compounds of Tl, Pb, Bi, Po or At can be far off, and in our tests on two lead chalcogenides were about four times the measured ones or more."}, "notes": ["The distance to the next band is the least at one k-point, among the states within 0.1 eV of the edge.", "Spin–orbit coupling on its heavy atoms can change the masses markedly.", "The remaining notes are on the crystal's structure and ground state.", "With spin–orbit coupling a gap in r²SCAN is usually too narrow, so it needn't be nearer the real one than the gap without."], "caution": "The crystal's structure or ground state is in some doubt; see the notes after the results.", "values": {"electron_mass_mₑ": 0.5, "electron_density_of_states_mass_mₑ": 0.48, "effective_density_of_conduction_states_at_300_K_per_cm3": 8.4e+18, "conduction_bottom_at": "Γ", "distance_to_the_next_conduction_band_eV": 1.26, "hole_mass_mₑ": 1.8, "hole_density_of_states_mass_mₑ": 3.6, "effective_density_of_valence_states_at_300_K_per_cm3": 1.7e+20, "valence_top_at": "Γ", "distance_to_the_next_valence_band_eV": 0.0}, "structure": {"origin_choice": 2, "cell": {"a": 10.188}, "sites": [["Tl", "16c", 0, 0, 0], ["Pt", "16d", 0.5, 0.5, 0.5], ["O", "8a", 0.125, 0.125, 0.125], ["O", "48f", 0.4153, 0.125, 0.125]], "relaxed_in": "r²SCAN", "starting_structure": "a calculated one from the Materials Project"}, "ground_state": {"method": "r²SCAN", "program": "dft", "energy_above_hull_meV_per_atom": 0, "magnetic_order": "none"}, "notes_on_the_results": {"notes": ["Three bands meet at the valence top.", "The remaining notes are on the crystal's structure and ground state.", "In our tests on compounds of Rh, Ir, Pd, Pt or Au with oxygen or a halogen, so narrow a gap in r²SCAN was typically 45 to 65% narrower than HSE06's, which may itself be too wide."]}, "run_times": {"this_property": ["r²SCAN single point with band energies, 2 runs (22 atoms, 4×4×4 k-mesh): 13 s (bands at 16 k-points) and 16 s (bands at 24 k-points) on 4 vCPUs (AMD EPYC).", "r²SCAN single point with band energies, 3 runs (22 atoms, 4×4×4 k-mesh): from 13 s (bands at 74 k-points) to 34 s (bands at 320 k-points) on 16 vCPUs (AMD EPYC), summing to 71 s.", "BoltzTraP2, band interpolation and Boltzmann transport (22 atoms, 7 bands, 90 irreducible k-points): 5 s on 4 vCPUs (AMD EPYC).", "Together these used 21 vCPU-minutes."]}}